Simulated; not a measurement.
{"formula": "Sc4Rh3Pd", "space_group": "R-3m", "property": "optical response and colour of a metal", "method": {"name": "r²SCAN", "program": "dft", "known_error": "In our tests on 21 metals, its reflectance near 633 nm missed the measured one by 4 percentage points in the median, but by 19 to 28 in copper, TiN and AuAl₂, and in an earlier test by 38 in VN."}, "notes": ["The spectrum is that of independent particles, without local fields or spin–orbit coupling. The free electrons' damping isn't calculated, but taken as 0.1 eV. The transitions between bands are smeared by 0.1 eV, and their lifetimes, which would smooth peaks and dips, are left out.", "A reflectance is a flat surface's at normal incidence, and the colour is that of its mirror reflection in daylight. They and ε are means over polarisations. The film is free-standing and has that mean ε, and the sunlight is AM1.5G. The sphere is far smaller than the wavelength, and a value for a range is a mean over photon energy. The dip is the lowest clear local minimum from 390 to 750 nm, and its place is only rough.", "The lowest plasmon is taken as the first energy at which ε₁ rises through zero with an ε₂ under 2, or under 5 if that zero is sharp. The strongest peak of energy loss can lie far higher. Over 8 eV ε₁ often grazes zero, so the plasmon can be many eV wide, and another zero could have counted. Its energy hasn't been tested against measurement."], "values": {"unscreened_plasma_energy_of_free_electrons_eV": 5.04, "polarisation_of_plasmon_and_onset": "none, as they are those of the mean ε", "lowest_plasmon_eV": 10.95, "interband_onset_eV": null, "reflectance_percent": {"450 nm": 28, "550 nm": 45, "633 nm": 57, "650 nm": 57}, "permittivity_at_633_nm": {"ε1": -5.7, "ε2": 11}, "dip_in_reflectance": {"wavelength_nm": 430, "reflectance_percent": 28}, "interband_ε2": {"0.5 eV": 81, "0.75 eV": 31, "1 eV": 19, "1.25 eV": 15, "1.5 eV": 14, "2 eV": 10, "3 eV": 6.2, "5 eV": 13}, "plasmonic_quality_−ε1/ε2_at_633_nm": 0.51, "colour_CIELAB": {"L*": 73, "a*": 7, "b*": 22, "C*": 23}, "sunlight_absorbed_by_an_opaque_piece_percent": 41, "daylight_through_a_10_nm_film_percent": 47, "width_of_hyperbolic_range_eV": 0.0, "absorption_of_a_small_sphere_in_water_um2_per_um3": {"400 to 700 nm": 23, "700 to 1350 nm": 7.0}, "mean_interband_ε2_from_800_to_2500_nm": 26}, "structure": {"cell": {"a": 4.571, "c": 22.367}, "sites": [["Sc", "6c", 0, 0, 0.1235], ["Sc", "6c", 0, 0, 0.3736], ["Rh", "3a", 0, 0, 0], ["Rh", "6c", 0, 0, 0.25], ["Pd", "3b", 0, 0, 0.5]], "relaxed_in": "r²SCAN", "starting_structure": "a calculated one from the Alexandria database"}, "ground_state": {"method": "r²SCAN", "program": "dft", "energy_above_hull_meV_per_atom": 16, "magnetic_order": "none"}, "notes_on_the_results": {"notes": ["The free electrons' plasma energy is 5.04 eV (5.1 across c and 5.0 along c). The mean ε₁ first rises through zero at 2.41 eV, but with an ε₂ of 6.2 that is too damped to count as a plasmon. The lowest zero that is sharp, or has little loss, is the plasmon at 10.95 eV.", "Up to 8 eV, the mean ε₂ of the transitions between bands has a local peak of 20 at 4.4 eV. It is already over 1 at 0.3 eV, the lowest energy that is looked at, so no onset is given. A clear window, in which it stays under 1 just above the plasmon, is looked for only where the plasmon lies under 5 eV.", "Between 0.5 and 5 eV, a small sphere of it in water absorbs with its most prominent peak at 2.32 eV, where its cross-section for each volume is 34 μm² per μm³ and ε is −1.4 + 6.6i. The sphere's plasmon needs ε₁ near −3.5 and a small ε₂.", "From 4.45 eV to 4.52 eV, ε₁ is negative for one polarisation and positive for another. But to count as hyperbolic it has to be larger in size than ε₂ in both, and no such range is 0.05 eV wide. Within that stretch it comes nearest at 4.49 eV, where ε is 0.91 + 20i across c and −0.76 + 20i along c.", "The remaining notes are on the crystal's structure and ground state.", "Another structure of this formula, one built by analogy with a form of Sc₄NiRh₃, in space group P4/mmm, lies 8 meV per atom below the crystal."]}, "run_times": {"this_property": ["r²SCAN single point with independent-particle optics (8 atoms, 500 k-points, 139 bands, k·p interpolation between the k-points): 90 s on 4 vCPUs (AMD EPYC)."]}}